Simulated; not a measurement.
{"title": "On Co(0001) with an adatom, one Co atom takes 1 CH₃COO", "sort": "ligands on a metal's adatom", "process": "A model of a step in thermal atomic layer etching. Materials and reagents are varied systematically, so this pair needn't be a known or workable etch.", "surface": "Co(0001) with an adatom. The reacting atom is the added Co. It starts with 3 Co as neighbours.", "notation": "Each energy is that of its equation's right side less the left, so it's negative where energy is released. What isn't in square brackets is a gas.", "series": [{"series": "On metals with an adatom, a metal atom takes 1 CH₃COO", "what_changes": "the surface", "here": "Co(0001) with an adatom"}, {"series": "On Co(0001) with an adatom, one Co atom takes 1 of an anionic ligand", "what_changes": "the ligand", "here": "CH₃COO"}, {"series": "On Co(0001) with an adatom, one Co atom takes one CH₃COO after another", "what_changes": "their number", "here": 1}], "method": {"slab": "The slab was cut from the crystal at r²SCAN+rVV10's lattice, with 3 atomic layers, of which the lowest is held at the bulk's places. One further atom sits where the crystal would go on. For this record DFT relaxed all but the 25 held atoms of the slab's 76 (Co₇₆), in a periodic cell of 12.32 by 12.32 Å at 60° (1.31 nm²) that is 25 Å high.", "dft": "Plane-wave PAW DFT in our DFT code, with a cutoff of 570 eV (around which the plane waves fade out), a 3×3 mesh of k-points centred on Γ, Gaussian smearing of 0.1 eV and a dipole correction. Each gas is one molecule in a box, at the same cutoff. Structures were converged on r²SCAN+rVV10's own forces, to 0.03 eV/Å unless a doubt says otherwise, by our optimiser, in which a learned potential only chooses the next point. Each energy is then a single point with a search for lower electronic states, magnetic ones included. That search keeps the metal's magnetic order.", "search": "Each changed surface was searched with the potential PET-MAD-S 1.6, learned from r²SCAN without spin, with D3(BJ) added, in 144 relaxations from random starts, short hot dynamics and ligands placed anew. The lowest forms were then annealed and ranked again by a second learned potential, for further starts. Only forms in which every ligand is whole and bonded to the reacting atom, and no other metal atom has moved by over 1.6 Å, were counted. Each ligand also had to be no more than 0.3 Å further from the adatom than from the terrace. Molecules' shapes and spins were searched with the learned potential OrbMol-v2. DFT relaxed the lowest one or few of each, and its own lowest is given. A lower form may exist.", "crystal": "The bulk crystal is Co in the space group P6_3/mmc, relaxed in r²SCAN+rVV10, with a 22×22×12 mesh of k-points."}, "known_errors": ["This sort of step hasn't been checked against measurements on surfaces.", "A search with twice the effort and another seed led DFT to a form of one of the changed surfaces over 0.1 eV lower in 11 of 46 repeated cases (by up to 1.33 eV). Those repeats were made without any deeper search. On halides, slabs with 1.5 to 2.1 times the atoms changed 12 cases' energies by 0.076 eV on average (2.1% of their mean size), and by at most 0.22. VASP, on the same structures and where it found the same total moments, changed 26 cases' energies by 0.035 eV on average (1.3% of their mean size), and by at most 0.18. A finer k-mesh changed 24 cases' energies by 0.007 eV on average (0.2% of their mean size), and by at most 0.08.", "Molecules and crystals passed our check of the changes between like cases, against measured or tabulated enthalpies, which include the vibrations that these energies lack. r²SCAN+rVV10's mean errors, with their shares of the enthalpies' mean size, were 0.17 eV (5%) for 19 sublimations of halides, 0.10 eV (9%) for 13 gaseous dimers and adducts, 0.31 eV (33%) for 9 gas reactions that each exchange two to four F for Cl (half of it from InF₃ alone) and 0.33 eV (35%) for 4 reactions that form gaseous acetylacetonates. In the first two groups its values mostly lie above the enthalpies. On r²SCAN+rVV10's structures the four shares were 4, 8, 50 and 52% in HSE06-D3(BJ); 11, 10, 39 and 46% in rev-vdW-DF2; 43, 42, 41 and 53% in RPBE; 4, 5, 35 and 24% in ωB97M-V.", "Energies are electronic ones, extrapolated to no smearing, with no zero-point, thermal or entropy terms and no spin–orbit coupling. They hold for this slab and coverage, and the slab's size wasn't varied for this case.", "These are differences between minima. No barrier was calculated, nor any decomposition of the ligands, and each gas is the one written molecule, though some would condense or form larger ones."], "doubts": ["Some of these results are doubtful; see the notes after them."], "values": [{"quantity": "energy to take up the last ligand from its acid", "definition": "[the starting surface] + CH₃COOH → [the surface with 1 CH₃COO on its Co atom] + 0.5 H₂", "eV": {"r²SCAN+rVV10": -1.84, "rev-vdW-DF2": -1.34, "RPBE": -0.54}}, {"quantity": "energy for the atom to leave with its ligands", "definition": "[the surface with 1 CH₃COO on its Co atom] → [the surface without its Co atom] + Co(CH₃COO)", "eV": {"r²SCAN+rVV10": 4.59, "rev-vdW-DF2": 4.17, "RPBE": 3.03}, "agreement": "The 2 methods with dispersion agree on the sign, and span 0.42 eV, or 9% of r²SCAN+rVV10's value. RPBE, without dispersion, has the same sign as r²SCAN+rVV10."}, {"quantity": "energy of the whole removal from this site", "definition": "[the starting surface] + CH₃COOH → [the surface without its Co atom] + Co(CH₃COO) + 0.5 H₂", "eV": {"r²SCAN+rVV10": 2.75, "rev-vdW-DF2": 2.83, "RPBE": 2.49}, "agreement": "The 2 methods with dispersion agree on the sign, and span 0.08 eV, or 3% of r²SCAN+rVV10's value. RPBE, without dispersion, has the same sign as r²SCAN+rVV10."}, {"quantity": "energy of the whole removal from the bulk crystal", "definition": "[one Co atom's share of the bulk crystal] + CH₃COOH → Co(CH₃COO) + 0.5 H₂", "eV": {"r²SCAN+rVV10": 3.6, "rev-vdW-DF2": 3.9, "RPBE": 3.33}, "agreement": "The 2 methods with dispersion agree on the sign, and span 0.30 eV, or 8% of r²SCAN+rVV10's value. RPBE, without dispersion, has the same sign as r²SCAN+rVV10."}], "states": {"about": "All of these are r²SCAN+rVV10's, unless a key names another method. An atom's number is its place in the cell, and a bonded neighbour is any atom within about 1.3 times the sum of the covalent radii. Atoms' moments are Hirshfeld's. Where a molecule has no bound empty level, its LUMO is a state of its box. A d band's centre is taken from 10 eV below the Fermi level to 5 eV above. The dipole is the whole cell's, and is positive where its positive end is on top. Numbers differ from state to state. Positions are those of the reacting atom, its ligands and their bonded neighbours, or of the atoms around a vacancy, with the vacuum along +z.", "each": [{"state": "the starting surface", "formula": "Co₇₆", "bonded_neighbours_Å": {"Co76": "Co69 2.24, Co68 2.25, Co64 2.25"}, "bonds_that_tie_it_to_the_surface_Å": {"Co76": [2.24, 2.25, 2.25]}, "bader_charges_e": {"Co76": 0.11}, "moments_muB": {"cell": 134.24, "Co76": 2.3}, "work_function_eV": 4.73, "d_band_centres_from_the_fermi_level_eV": {"Co76": -2.08}, "cell's_moment_by_method_muB": {"r²SCAN+rVV10": 134.2, "rev-vdW-DF2": 128.9, "RPBE": 128.9}, "dipole_e_Å": 0.25, "positions_Å": "Co64 9.86 4.18 9.93; Co68 8.59 6.41 9.95; Co69 11.16 6.42 9.93; Co76 9.89 5.67 11.62"}, {"state": "the surface with 1 CH₃COO on its Co atom", "formula": "Co₇₆C₂H₃O₂", "other_starts_relaxed_by_dft_lie_higher_by_eV": [0.1, 0.14, 0.16], "bonded_neighbours_Å": {"Co76": "O77 1.93, Co64 2.21, Co69 2.24, Co68 2.60, Co65 2.62"}, "bonds_that_tie_it_to_the_surface_Å": {"Co76": [2.21, 2.24, 2.6, 2.62]}, "ligands'_bonds_to_metal_atoms_Å": ["CH₃COO: O77–Co76 1.93, O80–Co67 2.09, O80–Co68 2.02"], "rise_from_its_starting_place_Å": 0.06, "bader_charges_e": {"Co76": 0.4, "O77": -1.24, "O80": -1.27, "sum over the ligands": -0.7}, "moments_muB": {"cell": 133.88, "Co76": 2.2, "O77": 0.04, "O80": 0.05}, "work_function_eV": 4.38, "d_band_centres_from_the_fermi_level_eV": {"Co76": -2.06}, "cell's_moment_by_method_muB": {"r²SCAN+rVV10": 133.9, "rev-vdW-DF2": 128.9, "RPBE": 129.3}, "dipole_e_Å": 0.5, "positions_Å": "Co64 9.81 4.17 9.90; Co65 12.23 4.29 10.09; Co67 6.13 6.40 10.09; Co68 8.69 6.40 10.08; Co69 11.11 6.47 9.90; Co76 10.42 5.32 11.69; O77 9.08 5.42 13.07; C78 7.86 5.66 12.82; C79 6.82 5.46 13.86; O80 7.47 6.07 11.66; H81 7.27 5.34 14.84; H82 6.11 6.28 13.85; H83 6.27 4.55 13.61"}, {"state": "CH₃COOH", "formula": "C₂H₄O₂", "bonded_neighbours_Å": {"H1": "O2 0.97"}, "bader_charges_e": {"H1": 0.59, "O5": -1.23}}, {"state": "H₂", "formula": "H₂", "bonded_neighbours_Å": {"H1": "H2 0.74"}, "bader_charges_e": {"H1": 0.0, "H2": 0.0}}, {"state": "the surface without its Co atom", "formula": "Co₇₅", "moments_muB": {"cell": 129.37}, "work_function_eV": 5.03, "dipole_e_Å": -0.01}, {"state": "Co(CH₃COO)", "formula": "CoC₂H₃O₂", "other_starts_relaxed_by_dft_lie_higher_by_eV": [0.0], "bonded_neighbours_Å": {"Co1": "O5 1.97, O2 2.03, C3 2.32"}, "bader_charges_e": {"Co1": 0.66, "O2": -1.23, "O5": -1.22}, "moments_muB": {"molecule": 2.0, "Co1": 1.92}, "homo_lumo_gap_eV": {"r²SCAN+rVV10": 1.14}, "positions_Å": "Co1 7.24 8.89 6.42; O2 8.73 8.75 7.79; C3 7.84 8.33 8.59; C4 8.17 7.94 9.99; O5 6.63 8.24 8.18; H6 9.18 8.22 10.24; H7 7.46 8.40 10.68; H8 8.05 6.86 10.09"}]}, "notes_on_the_results": {"doubts": ["The program warned of the electronic state or energy of Co(CH₃COO) (changed orbitals, changed spin)."]}, "run_times": ["r²SCAN+rVV10 relaxation in our DFT code, with the learned potential PET-OMat choosing the steps, 2 runs (75 to 76 atoms): 1,879 to 3,106 s each on 32 vCPUs (AMD EPYC, Intel Xeon).", "r²SCAN+rVV10 single point in our DFT code, with a search for lower electronic states, 6 runs (75 to 83 atoms): 607 to 2,347 s each on 32 vCPUs (AMD EPYC, Intel Xeon).", "rev-vdW-DF2 single point in our DFT code, with a search for lower electronic states, 3 runs (75 to 83 atoms): 205 to 254 s each on 32 vCPUs (AMD EPYC).", "RPBE single point in our DFT code, with a search for lower electronic states, 3 runs (75 to 83 atoms): 205 to 315 s each on 32 vCPUs (AMD EPYC, Intel Xeon).", "search for low forms with the learned potential PET-MAD and D3(BJ), 2 runs (75 to 83 atoms): 1,029 to 1,083 s each on 16 vCPUs (AMD EPYC, Intel Xeon).", "r²SCAN+rVV10 relaxation in our DFT code, with the learned potential PET-MAD choosing the steps, 4 runs (83 atoms): 1,306 to 1,936 s each on 32 vCPUs (AMD EPYC).", "anneals by molecular dynamics, and relaxations with a learned potential, and not DFT, 2 runs (75 to 83 atoms): 52 to 81 s each on one shared H100.", "search for a molecule's low forms with the learned potential OrbMol-v2, 3 runs (2 to 8 atoms): 14 to 22 s each on 8 vCPUs (AMD EPYC, Intel Xeon).", "r²SCAN+rVV10 relaxation of a molecule in our DFT code, with the learned potential OrbMol-v2 choosing the steps, 4 runs (2 to 8 atoms): 10 to 661 s each on 16 vCPUs (AMD EPYC, Intel Xeon).", "r²SCAN+rVV10 single point of a molecule in our DFT code, with a search for lower electronic states, 3 runs (2 to 8 atoms): 37 to 148 s each on 8 vCPUs (AMD EPYC).", "rev-vdW-DF2 single point of a molecule in our DFT code, with a search for lower electronic states, 2 runs (2 to 8 atoms): 16 to 25 s each on 8 vCPUs (AMD EPYC).", "RPBE single point of a molecule in our DFT code, with a search for lower electronic states, 2 runs (2 to 8 atoms): 8 to 12 s each on 8 vCPUs (AMD EPYC).", "r²SCAN+rVV10 single point of a molecule in our DFT code, with a search for lower electronic states (8 atoms): 253 s on 16 vCPUs (AMD EPYC).", "rev-vdW-DF2 single point of a molecule in our DFT code, with a search for lower electronic states (8 atoms): 149 s on 16 vCPUs (Intel Xeon).", "RPBE single point of a molecule in our DFT code, with a search for lower electronic states (8 atoms): 110 s on 16 vCPUs (Intel Xeon).", "r²SCAN+rVV10 single point of the bulk crystal in our DFT code, with a search for lower electronic states (2 atoms): 6 s on 16 vCPUs (AMD EPYC).", "rev-vdW-DF2 single point of the bulk crystal in our DFT code, with a search for lower electronic states (2 atoms): 6 s on 16 vCPUs (AMD EPYC).", "RPBE single point of the bulk crystal in our DFT code, with a search for lower electronic states (2 atoms): 4 s on 16 vCPUs (AMD EPYC)."]}